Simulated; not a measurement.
{"formula": "SrPtGe3", "space_group": "I4mm", "property": "optical response and colour of a metal", "method": {"name": "r²SCAN", "program": "dft", "known_error": "In our tests on 21 metals, its reflectance near 633 nm missed the measured one by 4 percentage points in the median, but by 19 to 28 in copper, TiN and AuAl₂, and in an earlier test by 38 in VN."}, "notes": ["The spectrum is that of independent particles, without local fields or spin–orbit coupling. The free electrons' damping isn't calculated, but taken as 0.1 eV. The transitions between bands are smeared by 0.1 eV, and their lifetimes, which would smooth peaks and dips, are left out.", "A reflectance is a flat surface's at normal incidence, and the colour is that of its mirror reflection in daylight. They and ε are means over polarisations. The film is free-standing and has that mean ε, and the sunlight is AM1.5G. The sphere is far smaller than the wavelength, and a value for a range is a mean over photon energy. The dip is the lowest clear local minimum from 390 to 750 nm, and its place is only rough.", "The lowest plasmon is taken as the first energy at which ε₁ rises through zero with an ε₂ under 2, or under 5 if that zero is sharp. The strongest peak of energy loss can lie far higher. Over 8 eV ε₁ often grazes zero, so the plasmon can be many eV wide, and another zero could have counted. Its energy hasn't been tested against measurement."], "values": {"unscreened_plasma_energy_of_free_electrons_eV": 4.79, "least_unscreened_plasma_energy_over_polarisations_eV": 4.19, "polarisation_of_plasmon_and_onset": "across c", "lowest_plasmon_eV": 14.41, "interband_onset_eV": null, "reflectance_percent": {"450 nm": 50, "550 nm": 47, "633 nm": 53, "650 nm": 53}, "permittivity_at_633_nm": {"ε1": 0.67, "ε2": 15}, "dip_in_reflectance": {"wavelength_nm": 520, "reflectance_percent": 47}, "interband_ε2": {"0.5 eV": 61, "0.75 eV": 34, "1 eV": 33, "1.25 eV": 28, "1.5 eV": 17, "2 eV": 15, "3 eV": 18, "5 eV": 7.6}, "colour_CIELAB": {"L*": 75, "a*": 4, "b*": -1, "C*": 4}, "sunlight_absorbed_by_an_opaque_piece_percent": 42, "daylight_through_a_10_nm_film_percent": 30, "width_of_hyperbolic_range_eV": 0.0, "absorption_of_a_small_sphere_in_water_um2_per_um3": {"400 to 700 nm": 14, "700 to 1350 nm": 5.5}, "mean_interband_ε2_from_800_to_2500_nm": 32}, "structure": {"cell": {"a": 4.504, "c": 10.152}, "sites": [["Sr", "2a", 0, 0, 0], ["Pt", "2a", 0, 0, 0.3533], ["Ge", "2a", 0, 0, 0.5974], ["Ge", "4b", 0, 0.5, 0.2439]], "relaxed_in": "r²SCAN", "starting_structure": "a calculated one from the Materials Project"}, "ground_state": {"method": "r²SCAN", "program": "dft", "energy_above_hull_meV_per_atom": 0, "magnetic_order": "none"}, "notes_on_the_results": {"notes": ["The free electrons' plasma energy is 4.79 eV (5.1 across c and 4.2 along c). The plasmon is given for light polarised across c, where the crystal conducts best. That polarisation's ε₁ first rises through zero at 2.28 eV, but with an ε₂ of 13 that is too damped to count as a plasmon. The lowest zero that is sharp, or has little loss, is the plasmon at 14.41 eV.", "Up to 8 eV, the mean ε₂ of the transitions between bands has local peaks of 62 at 0.5 eV and 18 at 3.0 eV. For light polarised across c, the ε₂ of the transitions between bands is already over 1 at 0.3 eV, the lowest energy that is looked at, so no onset is given. A clear window, in which it stays under 1 just above the plasmon, is looked for only where the plasmon lies under 5 eV.", "At 633 nm, by axis, ε is −4.8 + 14i across c and 12 + 17i along c. Depending on the polarisation, it reflects 56% across c and 46% along c, a contrast of 10 points.", "The absorption of a small sphere of it in water has no strong, clear peak between 0.5 and 5 eV, but rises to 70 μm² per μm³ by 5 eV. The sphere's plasmon needs ε₁ near −3.5 and a small ε₂.", "From 1.00 eV to 2.28 eV, ε₁ is negative for one polarisation and positive for another, and that is the widest of several such stretches. But to count as hyperbolic it has to be larger in size than ε₂ in both, and no such range is 0.05 eV wide. Within that stretch it comes nearest at 1.48 eV, where ε is −17 + 21i across c and 8.8 + 11i along c."]}, "run_times": {"this_property": ["r²SCAN single point with independent-particle optics (5 atoms, 600 k-points, 41 empty bands): 6.2 min on 4 vCPUs (AMD EPYC)."]}}